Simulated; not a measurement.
{"formula": "Ti3Ni20B6", "space_group": "Fm-3m", "property": "optical response and colour of a metal", "method": {"name": "r²SCAN", "program": "dft", "known_error": "In our tests on 21 metals, its reflectance near 633 nm missed the measured one by 4 percentage points in the median, but by 19 to 28 in copper, TiN and AuAl₂, and in an earlier test by 38 in VN."}, "notes": ["The spectrum is that of independent particles, without local fields or spin–orbit coupling. The free electrons' damping isn't calculated, but taken as 0.1 eV. The transitions between bands are smeared by 0.1 eV, and their lifetimes, which would smooth peaks and dips, are left out.", "A reflectance is a flat surface's at normal incidence, and the colour is that of its mirror reflection in daylight. They and ε are means over polarisations. The film is free-standing and has that mean ε, and the sunlight is AM1.5G. The sphere is far smaller than the wavelength, and a value for a range is a mean over photon energy.", "The lowest plasmon is taken as the first energy at which ε₁ rises through zero with an ε₂ under 2, or under 5 if that zero is sharp. The strongest peak of energy loss can lie far higher. Over 8 eV ε₁ often grazes zero, so the plasmon can be many eV wide, and another zero could have counted. Its energy hasn't been tested against measurement."], "values": {"unscreened_plasma_energy_of_free_electrons_eV": 2.58, "lowest_plasmon_eV": 9.7, "interband_onset_eV": null, "reflectance_percent": {"450 nm": 57, "550 nm": 57, "633 nm": 63, "650 nm": 63}, "permittivity_at_633_nm": {"ε1": -3.6, "ε2": 32}, "interband_ε2": {"0.5 eV": 47, "0.75 eV": 62, "1 eV": 33, "1.25 eV": 35, "1.5 eV": 34, "2 eV": 30, "3 eV": 16, "5 eV": 7.9}, "plasmonic_quality_−ε1/ε2_at_633_nm": 0.11, "colour_CIELAB": {"L*": 81, "a*": 3, "b*": 1, "C*": 3}, "sunlight_absorbed_by_an_opaque_piece_percent": 40, "daylight_through_a_10_nm_film_percent": 18, "absorption_of_a_small_sphere_in_water_um2_per_um3": {"400 to 700 nm": 12, "700 to 1350 nm": 3.8}, "mean_interband_ε2_from_800_to_2500_nm": 44}, "structure": {"cell": {"a": 10.429}, "sites": [["Ti", "4a", 0, 0, 0], ["Ti", "8c", 0.25, 0.25, 0.25], ["Ni", "32f", 0.3829, 0.3829, 0.3829], ["Ni", "48h", 0, 0.1709, 0.1709], ["B", "24e", 0.2681, 0, 0]], "relaxed_in": "r²SCAN", "starting_structure": "a calculated one from the Materials Project"}, "ground_state": {"method": "r²SCAN", "program": "dft", "energy_above_hull_meV_per_atom": 0, "magnetic_order": "none"}, "notes_on_the_results": {"notes": ["The mean ε₁ first rises through zero at 0.44 eV, but with an ε₂ of 44 that is too damped to count as a plasmon. The lowest zero that is sharp, or has little loss, is the plasmon at 9.70 eV.", "Up to 8 eV, the mean ε₂ of the transitions between bands has a local peak of 66 at 0.7 eV. It is already over 1 at 0.3 eV, the lowest energy that is looked at, so no onset is given. A clear window, in which it stays under 1 just above the plasmon, is looked for only where the plasmon lies under 5 eV.", "The absorption of a small sphere of it in water has no strong, clear peak between 0.5 and 5 eV, but rises to 64 μm² per μm³ by 5 eV. The sphere's plasmon needs ε₁ near −3.5 and a small ε₂."]}, "run_times": {"this_property": ["r²SCAN single point with independent-particle optics (29 atoms, 6×6×6 k-mesh, 212 empty bands): 25 min on 16 vCPUs (AMD EPYC)."]}}